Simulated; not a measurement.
{"formula": "InNF", "space_group": "C2/m", "property": "refractive index and optical absorption", "method": {"name": "r²SCAN+rVV10 by independent particles, moved to HSE06's gap, without excitons, local fields, phonons or spin–orbit coupling", "program": "dft", "known_error": "In our tests on 54 crystals with direct gaps over 1.2 eV, it missed the refractive index measured below the gap by 3% on average, while Abbe numbers were about a quarter too high, and absorption near the edge was often only half the measured."}, "notes": ["Local fields would lower the index and the absorption most for light polarised perpendicular to its layers. In our tests on four layered semiconductors, that index less the one within the layers was 0.2 to 0.6 too high, so a large birefringence may be half the real one, and a small one many times too small or of the wrong sign.", "The onsets share the error of HSE06's gap. In our tests on 150 semiconductors to which it gave 1 to 4 eV, HSE06 missed the measured gap by 0.3 eV on average, and was up to about 1 eV too narrow in ionic ones.", "Coordinates of k are in the reciprocal axes of the conventional cell.", "The remaining notes are on the crystal's structure and ground state.", "The gap in r²SCAN+rVV10 is typically 20 to 30% too narrow, by our tests."], "caution": "Some of these results are doubtful; see the notes after them.", "structure": {"cell": {"a": 5.282, "b": 4.841, "c": 9.997, "beta": 102.45}, "sites": [["In", "4i", 0.1299, 0, 0.3362], ["N", "4g", 0, 0.3869, 0], ["F", "4i", 0.2563, 0, 0.5692]], "relaxed_in": "r²SCAN+rVV10", "starting_structure": "a calculated one from the Alexandria database"}, "values": {"refractive_index_at_long_wavelengths": 2.02, "electronic_permittivity": 4.07, "refractive_index_at_589_nm": 2.19, "refractive_index_at_589_nm_by_polarisation": {"perpendicular to the ab plane": 1.86, "along a": 2.32, "along b": 2.34}, "birefringence_at_long_wavelengths": 0.354, "birefringence_at_589_nm": 0.488, "abbe_number": null, "onset_of_direct_absorption_at_1_per_μm_eV": 3.27, "onset_above_band_gap_eV": 1.04, "onset_of_direct_absorption_at_10_per_μm_eV": 3.43, "direct_absorption_at_589_nm_per_μm": 0, "efficiency_of_an_ideal_solar_cell_0.5_μm_thick_by_direct_absorption_percent": 1.6}, "ground_state": {"method": "r²SCAN+rVV10", "program": "dft", "energy_above_hull_meV_per_atom": 143, "magnetic_order": "none"}, "notes_on_the_results": {"notes": ["Every transition is moved up by 0.58 eV, which makes the least direct gap 3.23 eV, as in HSE06. The band gap in HSE06 is 2.22 eV, and without phonons nothing is absorbed between the two.", "The transition across r²SCAN+rVV10's least direct gap, at the zone-boundary point k = (1, 0, 0), is forbidden or nearly so: its Kane energy 2|p|²/m is under 0.01 eV. The first transition at that point whose mean Kane energy is 1 eV or more lies 0.19 eV higher.", "Some polarisation reaches 1 per μm at 3.24 eV, and at 3.39 eV all of them do, a spread of 0.15 eV. The first polarisation lies along b and the last at 6° from c, 90° apart.", "Up to 10 eV, the mean ε₂, smoothed by 0.1 eV, has peaks of 11 at 3.8 eV and 2.7 at 7.2 eV.", "The mean index rises by 0.1645 from 656 to 486 nm, for an Abbe number of 7.2, which doesn't count, since with phonons the crystal would absorb some of that light across its indirect gap.", "Sunlight (AM1.5G) offers 10.2 mA/cm² above the band gap of 2.22 eV, of which a film 500 nm thick on a mirror, with no reflection at its front, absorbs 0.9 by direct transitions. With only the radiative loss of a perfect absorber with that gap, a film's efficiency would be 1.6%. With so indirect a gap a real film also absorbs with a phonon's help, as silicon does, and could be far more efficient."]}, "run_times": {"this_property": ["HSE06 single point with band energies (6 atoms, 98 k-points, bands at 5 k-points): 12 s on 16 vCPUs (AMD EPYC).", "r²SCAN+rVV10 single point with independent-particle optics (6 atoms, 147 k-points, 50 bands, k·p interpolation between the k-points): 15 s on 4 vCPUs (AMD EPYC).", "r²SCAN+rVV10 single point with independent-particle optics (6 atoms, 147 k-points, 1 k-point for the optics, 12 empty bands): 12 s on 4 vCPUs (AMD EPYC).", "Together these used 5.0 vCPU-minutes."]}}